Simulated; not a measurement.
{"formula": "Cs5OCl2F", "space_group": "Cmc2_1", "property": "spin–orbit splittings at the band edges", "method": {"name": "r²SCAN with spin–orbit coupling", "program": "dft", "known_error": "In our tests on 11 semiconductors with no atom heavier than tellurium, r²SCAN's split-off energies were typically 5% under the measured ones (in Carrier and Wei, arXiv:cond-mat/0403409), while its gaps are usually too narrow, and its spin splittings have had only one test against measurement (Sakano et al., arXiv:1205.3005)."}, "notes": ["The bands, and so the gap, were made self-consistent with spin–orbit coupling, with no atom moved.", "Coordinates of k are in the reciprocal axes of the conventional cell.", "The remaining notes are on the crystal's structure and ground state.", "The gap in r²SCAN+rVV10 is typically 20 to 30% too narrow, by our tests."], "values": {"r²SCAN_gap_without_the_coupling_eV": 2.13, "r²SCAN_gap_with_the_coupling_eV": 2.12, "valence_top_at": "near k = (0.5, 0, 0.5)", "conduction_bottom_at": "Γ", "valence_spin_splitting_meV": 0, "conduction_spin_splitting_meV": 0, "conduction_spin_splitting_coefficient_α_eV_Å": "under 0.05"}, "structure": {"cell": {"a": 4.492, "b": 19.402, "c": 14.26}, "sites": [["Cs", "4a", 0, -0.0039, 0], ["Cs", "4a", 0, 0.1422, 0.2836], ["Cs", "4a", 0, 0.1908, 0.8952], ["Cs", "4a", 0, 0.2255, 0.6311], ["Cs", "4a", 0, 0.426, 0.2202], ["O", "4a", 0, 0.2844, 0.264], ["Cl", "4a", 0, 0.3651, 0.9773], ["Cl", "4a", 0, 0.3972, 0.5979], ["F", "4a", 0, 0.0421, 0.8231]], "relaxed_in": "r²SCAN+rVV10", "starting_structure": "a calculated one from the Alexandria database"}, "ground_state": {"method": "r²SCAN+rVV10", "program": "dft", "energy_above_hull_meV_per_atom": 43, "magnetic_order": "none"}, "notes_on_the_results": {"notes": ["Without the coupling, neither edge is a threefold level that lies clear of the other bands, so no split-off energy is given.", "Spins at the valence edge: the band's two branches lie within 1 meV of each other. At the zone-boundary point k = (0.5, 0.5, 0.5) the level is fourfold, or nearly, so no one linear coefficient describes it.", "Spins at the conduction edge: the band's two branches lie within 1 meV of each other. Near Γ they have no splitting that is linear in k, or one with a coefficient under 0.05 eV Å."]}, "run_times": {"this_property": ["r²SCAN single point, 2 runs (18 atoms): 54 s (20 k-points) and 1.7 min (80 k-points) on 4 vCPUs (Intel Xeon).", "r²SCAN single point with band energies, 2 runs (18 atoms, 20 k-points): 12 s (bands at 55 k-points) and 24 s (bands at 34 k-points) on 16 vCPUs.", "r²SCAN+SOC single point with band energies (18 atoms, 20 k-points, with a search for the band edges over many further k-points): 2.1 min on 16 vCPUs (Intel Xeon).", "Together these used 54 vCPU-minutes."]}}